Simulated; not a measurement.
{"formula": "Sr7ZrSi6O21", "space_group": "R-3", "property": "spin–orbit splittings at the band edges", "method": {"name": "r²SCAN with spin–orbit coupling", "program": "dft", "known_error": "In our tests on 11 semiconductors with no atom heavier than tellurium, r²SCAN's split-off energies were typically 5% under the measured ones (in Carrier and Wei, arXiv:cond-mat/0403409), while its gaps are usually too narrow, and its spin splittings have had only one test against measurement (Sakano et al., arXiv:1205.3005)."}, "notes": ["The bands, and so the gap, were made self-consistent with spin–orbit coupling, with no atom moved.", "The crystal has an inversion, which with time reversal keeps every level twofold, so no band's spins are split.", "The remaining notes are on the crystal's structure and ground state.", "The gap in r²SCAN is typically 20 to 30% too narrow, by our tests."], "structure": {"cell": {"a": 13.467, "c": 9.712}, "sites": [["Sr", "3a", 0, 0, 0], ["Sr", "18f", 0.0284, 0.4522, 0.3222], ["Zr", "3b", 0, 0, 0.5], ["Si", "18f", 0.0553, 0.2198, 0.2612], ["O", "9e", 0.5, 0, 0], ["O", "18f", 0.0077, 0.8743, 0.6164], ["O", "18f", 0.0355, 0.7412, 0.7845], ["O", "18f", 0.073, 0.8909, 0.1394]], "relaxed_in": "r²SCAN", "starting_structure": "a calculated one from the Materials Project"}, "values": {"r²SCAN_gap_without_the_coupling_eV": 5.17, "r²SCAN_gap_with_the_coupling_eV": 5.17, "valence_top_at": "Γ", "conduction_bottom_at": "Γ", "valence_spin_splitting_meV": 0, "valence_spin_splitting_coefficient_α_eV_Å": 0, "conduction_spin_splitting_meV": 0, "conduction_spin_splitting_coefficient_α_eV_Å": 0}, "ground_state": {"method": "r²SCAN", "program": "dft", "energy_above_hull_meV_per_atom": 24, "magnetic_order": "none"}, "notes_on_the_results": {"notes": ["Without the coupling, neither edge is a threefold level that lies clear of the other bands, so no split-off energy is given."]}, "run_times": {"this_property": ["r²SCAN+SOC single point with band energies (35 atoms, 3×3×3 k-mesh, with a search for the band edges over many further k-points): 23 s on 16 vCPUs (AMD EPYC)."]}}